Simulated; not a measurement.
{"formula": "YScNiCu", "space_group": "F-43m", "property": "relaxed structure and formation energy", "method": {"name": "r²SCAN", "program": "dft", "known_error": "On alloys and other crystals with few anions or none in our tests, it missed measured formation enthalpies by 0.05 eV per atom and volumes by 1.5% on average. Its competing phases and elements may have used any of our builds. Put on one zero, their energies agreed within 0.13 meV per atom in nine of ten, but about one magnetic run in fifty ended in another state."}, "notes": ["A learned potential took the relaxation's first steps, and DFT finished it. No distortion of lower symmetry was looked for, except any that an order of spins or orbitals brings, so the crystal may be unstable against one.", "The hull is built from a list of measured and predicted phases of these elements, in the same method. Most of those were relaxed by a learned potential and then loosely by DFT, which in a few left the potential's cell as it was.", "In our tests the cohesive energies of 22 transition metals missed by 0.4 eV per atom on average, and a compound carries its elements' errors in proportion.", "The states at the Fermi level are averaged over about 0.1 eV.", "Our list of phases has no other structure of this formula, so none was compared."], "values": {"formation_energy_eV_per_atom": -0.284, "energy_above_hull_meV_per_atom": 70, "cohesive_energy_eV_per_atom": 4.46, "band_gap_eV": 0.0, "states_at_fermi_level_per_eV_per_atom": 0.72, "unenhanced_sommerfeld_coefficient_mJ_per_K2_per_mol_of_atoms": 1.71, "density_g_per_cm3": 5.87, "volume_Å3_per_atom": 18.1, "magnetic_order": "none", "dimensions_of_bonding": 3, "is_polar": false, "nearest_neighbours_Å": {"Sc–Cu": 2.87, "Sc–Ni": 2.87, "Y–Ni": 2.87}, "neighbours": {"Y": "4 Ni at 2.87 Å, 4 Cu at 2.87 Å and 6 Sc at 3.31 Å", "Sc": "4 Ni at 2.87 Å, 4 Cu at 2.87 Å and 6 Y at 3.31 Å", "Ni": "4 Y at 2.87 Å, 4 Sc at 2.87 Å and 6 Cu at 3.31 Å", "Cu": "4 Sc at 2.87 Å, 4 Y at 2.87 Å and 6 Ni at 3.31 Å"}, "lowest_mixture_of_other_formulas": [{"formula": "YCu", "space_group": "Pnma", "share_of_atoms": 0.5, "formation_energy_eV_per_atom": -0.242, "structure_is_from": "the Materials Project"}, {"formula": "ScNi", "space_group": "Pm-3m", "share_of_atoms": 0.5, "formation_energy_eV_per_atom": -0.466, "structure_is_from": "the Materials Project"}], "energy_above_that_mixture_meV_per_atom": 70}, "structure": {"cell": {"a": 6.616}, "sites": [["Y", "4a", 0, 0, 0], ["Sc", "4b", 0.5, 0.5, 0.5], ["Ni", "4c", 0.25, 0.25, 0.25], ["Cu", "4d", 0.75, 0.75, 0.75]], "relaxed_in": "r²SCAN", "before_relaxation": {"source": "a calculated one from the Alexandria database", "space_group": "F-43m", "cell": {"a": 6.659}, "sites": [["Y", "4a", 0, 0, 0], ["Sc", "4b", 0.5, 0.5, 0.5], ["Ni", "4c", 0.25, 0.25, 0.25], ["Cu", "4d", 0.75, 0.75, 0.75]]}}, "notes_on_the_results": {"notes": ["The formation energy is relative to hcp Y (ferromagnetic in r²SCAN, unlike the real metal; the moments lower that metal by about 40 meV per Y atom), hcp Sc (ferromagnetic in r²SCAN, unlike the real metal; the moments lower that metal by about 40 meV per Sc atom), ferromagnetic fcc Ni and fcc Cu.", "No lower state came from starting with parallel or opposed spins."]}, "run_times": {"relaxation_and_ground_state": ["The learned potential PET-OMat, first guess at the structure, which DFT may not use (4 atoms): 13 s on 4 vCPUs (AMD EPYC).", "r²SCAN single point, 8 runs: from 6 s (4 atoms, 8×8×8 k-mesh, light settings) to 58 s (8 atoms, 256 k-points, spin-polarised, light settings) on 4 vCPUs (Intel Xeon), summing to 2.2 min.", "r²SCAN relaxation, 2 runs (4 atoms, 4 steps): 11 s (8×8×8 k-mesh) and 23 s (14×14×14 k-mesh) on 4 vCPUs (Intel Xeon).", "r²SCAN single point with band energies (4 atoms, 9×9×9 k-mesh, bands at 108 k-points): 15 s on 4 vCPUs (Intel Xeon).", "Together these used 13 vCPU-minutes."]}}